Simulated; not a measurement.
{"formula": "Ba5PtAg2O", "space_group": "Cmc2_1", "property": "Bader charges", "method": {"name": "r²SCAN, with Bader's analysis of the density", "program": "our DFT code", "known_error": "In our tests on over 100 crystals, our DFT code's and VASP's mean charges of an element differed by 0.01 e in the median, and by about 0.3 e at most, in perchlorates, where our DFT code's match a calculation with all the electrons."}, "notes": ["Sites are numbered by element in the order of the structure's list, and are given only where an element's atoms differ by 0.05 e or more.", "A Bader charge is not an oxidation state: in a salt it's usually smaller, and in an alloy it also counts how the atoms share the space.", "Our own script averages the atoms' charges, and gives any maximum of the density on a bond between two like atoms of a non-metal or metalloid to those atoms.", "Electrons between the atoms, as in an electride, count as an atom's unless the density has a maximum there.", "The values leave out spin–orbit coupling."], "values": {"mean_charges_e": {"Ba": 1.17, "Pt": -1.7, "Ag": -1.34, "O": -1.46}, "charges_of_unlike_sites_e": {"Ba1": 1.16, "Ba2": 1.1, "Ba3": 1.22, "Ba4": 1.08, "Ba5": 1.28, "Ag1": -1.3, "Ag2": -1.38}, "mean_basin_volumes_Å3": {"Ba": 33.9, "Pt": 42.6, "Ag": 49.7, "O": 19.3}}, "structure": {"cell": {"a": 4.574, "b": 20.111, "c": 14.401}, "sites": [["Ba", "4a", 0, 0.003, 0], ["Ba", "4a", 0, 0.1552, 0.245], ["Ba", "4a", 0, 0.1777, 0.6125], ["Ba", "4a", 0, 0.2055, 0.9071], ["Ba", "4a", 0, 0.4624, 0.227], ["Pt", "4a", 0, 0.306, 0.2627], ["Ag", "4a", 0, 0.3716, 0.5642], ["Ag", "4a", 0, 0.3847, 0.9152], ["O", "4a", 0, 0.0522, 0.6472]], "relaxed_in": "r²SCAN", "starting_structure": "a calculated one from the Alexandria database"}, "ground_state": {"method": "r²SCAN", "program": "our DFT code", "energy_above_hull_meV_per_atom": 52, "magnetic_order": "none"}, "run_times": {"this_property": ["Our DFT code, r²SCAN single point with Bader charges (18 atoms, 144 k-points): 30 s on 16 vCPUs (AMD EPYC)."]}}